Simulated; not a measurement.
{"formula": "TmPdGa2", "space_group": "Cmcm", "property": "optical response and colour of a metal", "method": {"name": "r²SCAN", "program": "our DFT code", "known_error": "In our tests on 21 metals, its reflectance near 633 nm missed the measured one by 4 percentage points in the median, but by 19 to 28 in copper, TiN and AuAl₂, and in an earlier test by 38 in VN."}, "notes": ["The spectrum is that of independent particles, without local fields or spin–orbit coupling. The free electrons' damping isn't calculated, but taken as 0.1 eV. The transitions between bands are smeared by 0.1 eV, and their lifetimes, which would smooth peaks and dips, are left out.", "A reflectance is a flat surface's at normal incidence, and the colour is that of its mirror reflection in daylight. They and ε are means over polarisations. The film is free-standing and has that mean ε, and the sunlight is AM1.5G. The sphere is far smaller than the wavelength, and a value for a range is a mean over photon energy.", "The 4f electrons of Tm are held in the core, so every transition from or to them is missing.", "The lowest plasmon is taken as the first energy at which ε₁ rises through zero with an ε₂ under 2, or under 5 if that zero is sharp. The strongest peak of energy loss can lie far higher. Over 8 eV ε₁ often grazes zero, so the plasmon can be many eV wide, and another zero could have counted. Its energy hasn't been tested against measurement.", "The remaining notes are on the crystal's structure and ground state.", "Tm is calculated as trivalent, with its 4f electrons held in the core, so their moment and levels are left out. Its PAW file is pslibrary's, regenerated with an added f projector that was set by agreement with VASP."], "structure": {"cell": {"a": 4.36, "b": 9.983, "c": 6.539}, "sites": [["Tm", "4c", 0, 0.0874, 0.25], ["Pd", "4c", 0, 0.7987, 0.25], ["Ga", "8f", 0, 0.3726, 0.0535]], "relaxed_in": "r²SCAN", "starting_structure": "a measured one from the Crystallography Open Database"}, "values": {"unscreened_plasma_energy_of_free_electrons_eV": 4.59, "least_unscreened_plasma_energy_over_polarisations_eV": 4.48, "polarisation_of_plasmon_and_onset": "none, as they are those of the mean ε", "lowest_plasmon_eV": 14.3, "interband_onset_eV": null, "reflectance_percent": {"450 nm": 49, "550 nm": 53, "633 nm": 54, "650 nm": 55}, "permittivity_at_633_nm": {"ε1": -2.4, "ε2": 18}, "interband_ε2": {"0.5 eV": 37, "0.75 eV": 26, "1 eV": 27, "1.25 eV": 32, "1.5 eV": 24, "2 eV": 18, "3 eV": 11, "5 eV": 10}, "plasmonic_quality_−ε1/ε2_at_633_nm": 0.13, "colour_CIELAB": {"L*": 78, "a*": -1, "b*": 4, "C*": 4}, "sunlight_absorbed_by_an_opaque_piece_percent": 43, "daylight_through_a_10_nm_film_percent": 26, "width_of_hyperbolic_range_eV": 0.0, "absorption_of_a_small_sphere_in_water_um2_per_um3": {"400 to 700 nm": 17, "700 to 1350 nm": 5.7}, "mean_interband_ε2_from_800_to_2500_nm": 28}, "ground_state": {"method": "r²SCAN", "program": "our DFT code", "energy_above_hull_meV_per_atom": 0, "magnetic_order_without_4f_moments": "none"}, "notes_on_the_results": {"notes": ["The free electrons' plasma energy is 4.59 eV (4.8 along a, 4.5 along b and 4.5 along c). The mean ε₁ first rises through zero at 0.96 eV, but with an ε₂ of 29 that is too damped to count as a plasmon. The lowest zero that is sharp, or has little loss, is the plasmon at 14.30 eV.", "Up to 8 eV, the mean ε₂ of the transitions between bands has a local peak of 32 at 1.2 eV. It is already over 1 at 0.3 eV, the lowest energy that is looked at, so no onset is given. A clear window, in which it stays under 1 just above the plasmon, is looked for only where the plasmon lies under 5 eV.", "At 633 nm, by axis, ε is 4.0 + 13i along a, −4.2 + 23i along b and −7.0 + 19i along c. Depending on the polarisation, it reflects 42% along a, 59% along b and 61% along c, a contrast of 19 points.", "The absorption of a small sphere of it in water has no strong, clear peak between 0.5 and 5 eV, but rises to 53 μm² per μm³ by 5 eV. The sphere's plasmon needs ε₁ near −3.5 and a small ε₂.", "From 2.74 eV to 4.77 eV, ε₁ is negative for one polarisation and positive for another, and that is the widest of several such stretches. But to count as hyperbolic it has to be larger in size than ε₂ in both, and no such range is 0.05 eV wide. Within that stretch it comes nearest at 4.00 eV, where ε is 5.4 + 9.1i along a, −2.0 + 8.5i along b and −1.3 + 12i along c."]}, "run_times": {"this_property": ["Our DFT code, r²SCAN single point with independent-particle optics (8 atoms, 480 k-points, 63 empty bands): 22 min on 4 vCPUs (AMD EPYC)."]}}